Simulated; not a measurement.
{"fragment": "RhCl", "formula": "RhCl", "covered_by": "AlCl*, 6 in the cell, or 5.9 a nm²", "face": "RhAl(110)", "about": "Part of a network of reactions for the thermal atomic layer deposition of RhAl on itself. The slab was cut from the crystal at rev-vdW-DF2's lattice (a = 2.990 Å), and is 6.4 Å thick, with its lowest 50% of atoms held and Al and Rh outermost. In rev-vdW-DF2 it had the lowest surface energy of 8 endings of 5 low-index faces that aren't polar, each in its smallest cell, at chemical potentials midway between those of the film's equilibria with its two neighbouring solids. In rev-vdW-DF2's tests of this slab with Cl, CO and an adatom, a finer k-mesh than the energies' moved an energy of adsorption by up to 0.04 eV (2.3%), a wider cell (where the site was the same) by 0.009 eV (0.5%), and more held layers by 0.06 eV (3.7%), where the percentages are of those energies' mean size.", "method": "Plane-wave PAW DFT in our DFT code. rev-vdW-DF2 made the structures and vibrations, from starts that learned potentials proposed, and r²SCAN+rVV10, optB88-vdW and RPBE are single points on those structures. optB88-vdW is close kin to rev-vdW-DF2, so their agreement shows little. RPBE has no dispersion, so it binds large fragments too weakly, to the slab and to each other. A star marks what is adsorbed. Energies are electronic, with no zero-point energy unless they say so. PET-MAD ran with D3 dispersion. The slab is Al32Rh32, with its lowest 32 atoms held, in a cell of 1.01 nm² by 22.5 Å, with a dipole correction. Its k-mesh is 2×2 shifted for structures and 3×3 for energies, which are extrapolated from a Gaussian smearing of 0.2 eV. Each energy had a search for lower electronic states. rev-vdW-DF2's also tested for a magnet, and the other methods have spin only where it found one. In a bond or a structure the slab's atoms are marked (s) and the layer's (l), and z is from the slab's highest atom under the layer alone. Atoms count as bonded within 1.22 times the sum of their covalent radii plus 0.1 Å, and hollows of different stacking aren't told apart. Wavenumbers are with the slab held still, so by the reduced mass the stretch of a bond to one of its atoms is too low, by up to about half where that atom is much the lighter. The layer is held still too, so the stretch of a heavy atom's bond to one of its light atoms can be several times too low. The layer's copies are spectators, and whatever the equation names is added to them. Every structure has that same count, which stay whole on the slab but are arranged anew, and its energy is taken against the layer alone, as its own search arranged it, which needn't be the lowest way. What is added can squeeze the spectators into the rest of a small cell, which can cost more than on a wide face at this coverage. Only a metal atom that is added, bare or in a complex, may bond to spectators, and not if one of its ligands is their like. Any other bond to one counts as another species, and so as another step. Whether such a layer would form, or last at a process's temperature, isn't tested here.", "the_layer_alone_in_rev-vdW-DF2": {"copies_by_their_bonds": {"Al to 2 Al and 2 Rh": 6}, "contacts_of_bonding_length_between_copies": {"Al–Cl": 4, "Al–Al": 4}}, "known_errors": ["Against 9 binding energies of H, O and small molecules on Ru, Rh and Ir, derived from measurements, the mean absolute error was 0.33 eV (29% of the mean size) in rev-vdW-DF2, 0.49 (43%) in r²SCAN+rVV10, 0.33 (29%) in optB88-vdW and 0.29 (25%) in RPBE. In rev-vdW-DF2, all of them were too strong. RPBE's error is mostly that of NH₃ and two alkanes, which it binds too weakly or not at all. In rev-vdW-DF2, 7 differences between them of over 0.2 eV (0.61 on average) were 25% off, and 100% had the right sign. So rev-vdW-DF2 missed our pass mark (0.2 eV and 25%, with differences under 50% off and 85% right in sign). Trends between faces are barely tested. No measured case had a halogen, a precursor or a large ligand, or was on Mo or a compound.", "In all 26 whole reactions that were checked against tabulated enthalpies (of metal halides, carbonyls and RuO₄), all four methods put the way from the gaseous precursor to the film too far uphill, by a mean 1.6 to 1.9 eV a molecule (47% to 57% of the mean size). Their spread doesn't show this error, and how it's shared among the steps is unknown.", "That check is of clean faces. Among spectators only two values were checked, water's binding among O on Ru and CO's barrier to burning among O on Rh (with 0.44 of a layer, against the measured 0.5), and the mean absolute error was 0.18 eV (20% of the mean size) in rev-vdW-DF2, 0.33 (37%) in r²SCAN+rVV10, 0.18 (21%) in optB88-vdW and 0.27 (30%) in RPBE. These are too few for a pass.", "A lower arrangement may exist. A fragment that is no step's reactant has seldom had such a start.", "Of 161 random states and tops on covered faces, a search twice as long from another seed found one lower by over 0.1 eV for 29 (18%), by 1.12 eV at most, and only a higher one for 25. It found one for 1 of the 2 that had none.", "In 14 random cases with no spin in the narrower cells, VASP's r²SCAN+rVV10 gave the saddles' heights over their two ends within 0.008 eV of this program's on average (1.0% of their mean size), and 0.04 eV at worst."], "search": "The learned potential PET-MAD relaxed 72 starts, and then 32 changes to the lowest. Some were set aside, as it bonded to a spectator (35 starts); a spectator broke up (27 starts); it broke up (2 starts). Another learned potential relaxed the lowest again. DFT relaxed 5 of the proposed structures.", "reaction": "Rh(solid) + HCl(g) → RhCl* + 0.5 H2(g)", "its_energy_eV": {"covered": {"rev-vdW-DF2": -1.7, "r²SCAN+rVV10": -1.95, "optB88-vdW": -1.81, "RPBE": -1.26, "range": "0.69 eV, 41% of their mean size (0.25 eV without RPBE)", "signs": "agree"}, "clean": {"rev-vdW-DF2": -0.15, "r²SCAN+rVV10": -0.25, "optB88-vdW": -0.28, "RPBE": 0.03}}, "rise_from_the_clean_face_eV": {"rev-vdW-DF2": -1.55, "r²SCAN+rVV10": -1.71, "optB88-vdW": -1.53, "RPBE": -1.29, "range": "0.42 eV, 28% of their mean size (0.18 eV without RPBE)", "signs": "agree"}, "in_rev-vdW-DF2": {"bonded": "Rh to 2 Al and 2 Rh; Cl to 1 Rh; Rh to a spectator's Al (×2)", "bonded_on_the_clean_face": "Rh to 2 Al and 2 Rh; Cl to 1 Rh", "bonds_to_the_slab_Å": {"Rh1–Al(s)": [2.45, 2.46], "Rh1–Rh(s)": [2.86, 2.87], "Cl2–Rh(s)": [2.72]}, "own_bonds_Å": {"Rh1–Cl2": 2.3}, "bader_charge_e": -2.13, "bader_charges_e": {"Rh1": -1.66, "Cl2": -0.47}, "work_function_eV": {"the_layer_alone": 4.82, "with_it": 5.04}, "wavenumbers_cm-1": "62 81 158 159 167 313", "to_the_nearest_spectators_Å": ["Rh1–Al(l) 2.40", "Rh1–Al(l) 2.41", "Cl2–Cl(l) 3.52"], "structure_Å": "Rh1 0.00 0.00 1.82; Cl2 -1.71 1.28 2.68; Al(s) -0.96 -1.22 -0.09; Al(s) 0.84 1.32 -0.07; Rh(s) -1.78 1.26 -0.04; Rh(s) 1.76 -1.26 -0.06; Al(l) 0.61 -2.32 1.94; Al(l) 2.40 0.08 1.94; Cl(l) -4.57 3.13 3.56"}, "doubts": ["Some of these results are doubtful; see the notes after them."], "notes_on_the_results": {"doubts": ["In rev-vdW-DF2 1 of 5 starts of RhCl* didn't stay as they were. The lowest of those bonded to a spectator, or changed or pushed off one, 0.01 eV below the given state, which may be short-lived."]}, "run_times": ["a search for a fragment's layers with the learned potential PET-MAD (86 atoms): 1,918 s on 16 vCPUs (AMD EPYC).", "anneals by molecular dynamics, and relaxations with a learned potential, and not DFT (76 atoms): 115 s on one shared H100.", "relaxations with a learned potential, and not DFT, 2 runs (76 to 78 atoms): 1 s each on one shared H100.", "rev-vdW-DF2 relaxation of a slab in our DFT code, 9 runs (76 to 78 atoms): 50 to 272 s each on 16 vCPUs (AMD EPYC, Intel Xeon).", "rev-vdW-DF2 single point on a slab in our DFT code, with a search for lower electronic states, 4 runs (76 to 78 atoms): 18 to 468 s each on 16 vCPUs (AMD EPYC, Intel Xeon).", "a search for a fragment's poses with the learned potential PET-MAD (66 atoms): 84 s on 16 vCPUs (AMD EPYC).", "a search for a fragment's poses among spectators with the learned potential PET-MAD (78 atoms): 460 s on 16 vCPUs (AMD EPYC).", "r²SCAN+rVV10 single point on a slab in our DFT code, with a search for lower electronic states, 2 runs (76 to 78 atoms): 87 to 100 s each on 16 vCPUs (AMD EPYC).", "optB88-vdW single point on a slab in our DFT code, with a search for lower electronic states, 2 runs (76 to 78 atoms): 30 to 31 s each on 16 vCPUs (AMD EPYC, Intel Xeon).", "RPBE single point on a slab in our DFT code, with a search for lower electronic states, 2 runs (76 to 78 atoms): 54 to 68 s each on 16 vCPUs (Intel Xeon).", "rev-vdW-DF2 force constants of an adsorbate by finite differences in our DFT code (78 atoms): 92 s on 16 vCPUs (AMD EPYC)."]}